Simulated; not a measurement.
{"material": "amorphous SiO₂/largely crystalline HfO₂ with an oxide layer of 75% Ca and 25% W", "family": "dipole layers between amorphous silica and largely crystalline hafnia", "design": {"dopant": "W", "codopant": "Ca", "share": 75}, "added_cations_1e14_per_cm2": {"Ca": 5.44, "W": 1.81}, "method": "Learned potentials made this structure. NEP89 quenched the two films, and PET-MAD relaxed them, and then, with every mass set to 25 u, melted the middle of the stack at 5000 K, held it at 3200 K for 4.5 ps, cooled it to 1400 K in 9 ps and then to 100 K, and relaxed it. r²SCAN at 500 eV (PAW, Γ point, dipole correction) then relaxed it for up to 12 steps, towards 0.12 eV/Å. Atoms tagged 0 stayed where the potentials put them, and those tagged 2 moved as one body. The undoped stacks' and crystalline oxides' values were calculated beforehand in the DFT code, with the same PAW files. A threshold shift is the vacuum step of a blank, which is the same stack with a layer of HfO₂, less this stack's.", "check_against_measurements": "This method missed its check: for six elements, differences between mean shifts were 0.32 V off, where 0.25 was allowed and predicting no change gives 0.44. That supports a large change's direction, and not its size. The other quantities are unchecked. No measured shift was compared for Ca. No measured shift was compared for W.", "limits": "There is no silicon channel, gate metal or fixed charge, and the layer was put at the interface by hand. The potentials have no explicit long-range electrostatics. PET-MAD's energies favour large dipoles more than r²SCAN's do, so it probably exaggerates differences between layers. The slab's free faces can set its gap. The melt's height is fixed by an assumed volume for each oxide, which the added thickness mostly repeats.", "note": "This is one small glass. Its step scatters from glass to glass by 0.6 to 1.2 V, depending on the layer, so only the mean of many is a prediction. A state's shares are as the DFT code divides it among the atoms, and another division would give other shares.", "zero_of_the_shifts": "The blank only adds HfO₂ to HfO₂, which should shift nothing, yet its vacuum step lies 0.26 ± 0.05 V from that of the stack with no layer, for an unknown cause. So the zero of these shifts is unsure by about that much, and those from the blank were mostly more negative than the measured ones.", "threshold_shift_of_all_cells_V": {"mean": -0.67, "standard_error": 0.084, "cells": 128, "mean_from_the_stack_with_no_layer": -0.406}, "r2SCAN": {"vacuum_step_hafnia_less_silica_eV": -2.115, "slab_gap_eV": 2.531, "highest_filled_state_shares": {"O": 0.94, "Si": 0.06, "Hf": 0.0, "Ca": 0.0, "W": 0.0}, "lowest_empty_state_shares": {"O": 0.41, "Si": 0.0, "Hf": 0.07, "Ca": 0.02, "W": 0.5}, "threshold_shift_V": 0.53, "largest_force_left_eV_per_angstrom": 0.094, "dopants": {"Ca": {"effective_coordination_number": 5.46, "oxygen_bond_angstrom": 2.387, "share_of_its_oxygens_on_Si": 0.46, "share_of_its_oxygens_on_Hf": 0.5}, "W": {"effective_coordination_number": 4.46, "oxygen_bond_angstrom": 1.839, "share_of_its_oxygens_on_Si": 0.2, "share_of_its_oxygens_on_Hf": 0.6}}, "Si_O_Si_bridges": 42, "oxygens_on_one_Si": 12, "O_O_bonds": 0}, "structure_from_the_learned_potentials": {"cell_angstrom": [10.5, 10.5, 29.0], "elements": "O O Si O O O O Si O O O Si O O O Si O Si Si O O O O O O O Si O Si Si O O O Si O O Si O Si O Si O O O O Si O O Si O Si O O O O Si O O Si O O Si Si O O Si Si O Si Si O O O Hf O Hf O Hf Hf Hf Hf Hf O O O O O Hf O O O O O O O Hf O Hf O Hf O Hf O O Hf O Hf O Hf O O O Hf O O O O Hf O O O O O Hf O Hf Hf O O O Hf O Hf O O O O Hf O Hf O O O O Ca Ca O O O O Ca O O O Ca O O Ca O W O Ca W O", "tags": "01110110011110011111010011011001010100000110011000001100011110110000110111122212122222121112121122212221112212111122212212121121121111112222212111111111111111111111", "positions_angstrom": [[8.967, 6.445, 8.431], [7.037, 9.922, 13.256], [1.545, 3.663, 12.117], [4.906, 7.162, 9.702], [9.405, 0.626, 8.317], [9.178, 5.328, 13.419], [9.424, 4.952, 10.673], [9.169, 3.607, 6.562], [5.308, 5.463, 5.603], [4.372, 0.903, 11.954], [5.841, 9.593, 10.626], [5.953, 7.955, 10.712], [1.375, 7.885, 11.135], [7.286, 8.563, 8.195], [1.901, 3.538, 7.844], [8.598, 9.944, 12.6], [8.564, 10.435, 10.975], [2.003, 4.354, 9.224], [9.635, 10.31, 9.754], [2.94, 9.594, 10.047], [4.008, 9.13, 7.684], [3.454, 4.991, 9.542], [6.119, 5.39, 8.036], [0.86, 5.498, 9.104], [2.481, 2.549, 12.951], [6.736, 0.74, 15.578], [3.455, 10.267, 8.679], [5.9, 4.691, 10.268], [1.658, 9.442, 11.029], [6.698, 5.622, 6.484], [3.082, 10.198, 5.522], [9.464, 0.491, 13.424], [2.336, 0.606, 7.855], [6.477, 9.825, 14.772], [7.866, 4.524, 6.137], [0.452, 8.942, 14.724], [9.377, 0.523, 6.69], [7.292, 7.122, 6.128], [1.704, 3.716, 6.241], [3.676, 7.601, 5.388], [1.979, 0.696, 6.26], [0.595, 0.033, 10.424], [5.511, 7.428, 12.156], [3.804, 6.419, 7.568], [4.608, 0.813, 9.202], [4.131, 2.205, 12.884], [6.365, 1.918, 10.681], [8.884, 2.026, 6.238], [8.414, 7.812, 9.105], [9.402, 3.874, 8.147], [4.685, 5.792, 8.759], [0.396, 0.261, 6.113], [1.896, 5.12, 12.67], [10.453, 3.278, 12.473], [2.661, 4.949, 5.678], [9.754, 5.168, 9.052], [0.123, 4.007, 5.88], [1.718, 3.423, 10.524], [6.217, 3.485, 11.208], [6.494, 3.179, 16.231], [7.516, 7.518, 10.431], [7.172, 8.71, 6.561], [9.12, 4.272, 12.145], [4.734, 2.076, 14.384], [8.358, 9.813, 6.192], [4.127, 9.036, 6.067], [3.829, 6.07, 5.985], [2.122, 2.226, 5.685], [5.588, 1.878, 15.733], [5.354, 0.645, 10.641], [5.762, 9.239, 5.895], [9.684, 8.748, 9.291], [0.186, 4.432, 19.848], [7.427, 3.192, 18.315], [0.254, 10.126, 19.9], [3.763, 9.441, 22.077], [0.262, 5.56, 23.557], [2.01, 1.604, 23.18], [3.806, 9.831, 16.611], [7.259, 4.197, 22.087], [5.448, 5.865, 19.466], [2.011, 6.856, 23.185], [9.001, 5.607, 21.605], [7.263, 8.005, 23.612], [8.999, 0.356, 21.594], [0.261, 8.002, 23.608], [1.779, 2.072, 18.32], [0.261, 4.194, 22.082], [7.231, 9.623, 19.982], [2.508, 0.228, 15.18], [9.321, 2.054, 18.526], [5.514, 8.326, 21.796], [4.006, 4.207, 16.305], [2.01, 5.606, 21.602], [0.373, 6.952, 19.143], [9.43, 5.251, 15.702], [7.258, 2.752, 23.61], [7.26, 9.443, 22.077], [9.008, 3.08, 21.793], [9.073, 5.945, 19.301], [9.01, 8.326, 21.793], [0.26, 9.442, 22.079], [7.255, 0.31, 23.551], [2.808, 8.206, 15.917], [7.339, 8.24, 17.568], [7.228, 6.951, 19.336], [9.007, 1.606, 23.179], [5.509, 3.08, 21.796], [2.168, 0.37, 19.473], [5.512, 5.609, 21.604], [3.984, 1.598, 19.439], [4.513, 1.489, 16.915], [0.302, 3.371, 17.992], [6.934, 1.484, 19.088], [3.762, 0.307, 23.55], [2.013, 3.077, 21.79], [0.261, 2.75, 23.603], [8.88, 0.262, 19.407], [5.508, 0.357, 21.592], [3.761, 8.001, 23.608], [7.472, 4.388, 19.92], [2.011, 8.327, 21.793], [7.375, 5.419, 15.444], [5.512, 6.856, 23.19], [3.732, 9.64, 20.037], [3.615, 3.194, 18.191], [5.509, 1.603, 23.18], [10.496, 3.517, 15.963], [3.677, 4.354, 19.939], [0.253, 0.309, 23.55], [5.443, 0.132, 19.489], [5.495, 9.429, 17.811], [2.042, 5.868, 19.53], [8.83, 9.546, 17.838], [8.87, 6.896, 17.283], [7.643, 3.643, 12.089], [7.258, 5.56, 23.567], [9.01, 6.857, 23.189], [3.758, 2.749, 23.61], [3.761, 4.193, 22.084], [2.008, 0.354, 21.597], [2.012, 4.639, 17.914], [3.761, 5.559, 23.559], [3.756, 6.848, 19.31], [3.414, 6.587, 11.564], [0.351, 8.276, 17.097], [1.95, 9.973, 12.596], [0.438, 6.386, 15.483], [7.202, 8.56, 15.544], [8.974, 4.521, 17.76], [0.546, 1.569, 14.208], [4.958, 5.94, 14.699], [2.574, 7.531, 13.496], [8.976, 8.371, 12.728], [7.219, 7.078, 13.506], [2.19, 9.815, 17.841], [5.571, 4.184, 18.265], [2.596, 5.831, 15.066], [5.701, 6.533, 17.294], [2.126, 9.114, 14.291], [4.928, 3.463, 12.277], [0.231, 7.028, 12.854], [5.648, 5.153, 16.099], [4.888, 9.574, 14.876]]}, "structure_after_r2SCAN": {"cell_angstrom": [10.5, 10.5, 29.0], "elements": "O O Si O O O O Si O O O Si O O O Si O Si Si O O O O O O O Si O Si Si O O O Si O O Si O Si O Si O O O O Si O O Si O Si O O O O Si O O Si O O Si Si O O Si Si O Si Si O O O Hf O Hf O Hf Hf Hf Hf Hf O O O O O Hf O O O O O O O Hf O Hf O Hf O Hf O O Hf O Hf O Hf O O O Hf O O O O Hf O O O O O Hf O Hf Hf O O O Hf O Hf O O O O Hf O Hf O O O O Ca Ca O O O O Ca O O O Ca O O Ca O W O Ca W O", "tags": "01110110011110011111010011011001010100000110011000001100011110110000110111122212122222121112121122212221112212111122212212121121121111112222212111111111111111111111", "positions_angstrom": [[8.967, 6.445, 8.431], [7.008, 9.954, 13.095], [1.499, 3.617, 12.063], [4.902, 7.177, 9.672], [9.405, 0.626, 8.317], [9.171, 5.326, 13.321], [9.401, 4.95, 10.652], [9.169, 3.607, 6.562], [5.308, 5.463, 5.603], [4.357, 0.871, 11.905], [5.889, 9.614, 10.562], [5.941, 7.986, 10.664], [1.353, 7.851, 11.021], [7.286, 8.563, 8.195], [1.901, 3.538, 7.844], [8.598, 9.97, 12.536], [8.59, 10.494, 10.936], [1.999, 4.354, 9.212], [9.65, 10.314, 9.723], [2.978, 9.547, 10.024], [4.008, 9.13, 7.684], [3.441, 4.999, 9.544], [6.119, 5.39, 8.036], [0.86, 5.498, 9.104], [2.43, 2.498, 12.888], [6.703, 0.671, 15.433], [3.455, 10.267, 8.679], [5.844, 4.736, 10.301], [1.659, 9.401, 10.927], [6.698, 5.622, 6.484], [3.082, 10.198, 5.522], [9.428, 0.495, 13.414], [2.336, 0.606, 7.855], [6.41, 9.79, 14.581], [7.866, 4.524, 6.137], [0.437, 8.928, 14.549], [9.377, 0.523, 6.69], [7.292, 7.122, 6.128], [1.704, 3.716, 6.241], [3.676, 7.601, 5.388], [1.979, 0.696, 6.26], [0.625, 0.02, 10.352], [5.47, 7.495, 12.112], [3.804, 6.419, 7.568], [4.608, 0.813, 9.202], [4.075, 2.167, 12.82], [6.349, 1.943, 10.666], [8.884, 2.026, 6.238], [8.414, 7.812, 9.105], [9.402, 3.874, 8.147], [4.685, 5.792, 8.759], [0.396, 0.261, 6.113], [1.843, 5.073, 12.616], [10.407, 3.233, 12.408], [2.661, 4.949, 5.678], [9.754, 5.168, 9.052], [0.123, 4.007, 5.88], [1.698, 3.384, 10.478], [6.172, 3.498, 11.196], [6.478, 3.144, 16.017], [7.504, 7.507, 10.429], [7.172, 8.71, 6.561], [9.09, 4.233, 12.086], [4.646, 1.996, 14.32], [8.358, 9.813, 6.192], [4.127, 9.036, 6.067], [3.829, 6.07, 5.985], [2.122, 2.226, 5.685], [5.576, 1.816, 15.608], [5.368, 0.647, 10.615], [5.762, 9.239, 5.895], [9.68, 8.744, 9.297], [0.147, 4.458, 19.565], [7.404, 3.225, 18.039], [0.188, 10.157, 19.614], [3.702, 9.497, 21.761], [0.201, 5.615, 23.241], [1.95, 1.66, 22.865], [3.759, 9.715, 16.447], [7.198, 4.253, 21.771], [5.36, 5.917, 19.156], [1.951, 6.912, 22.869], [8.941, 5.663, 21.29], [7.203, 8.06, 23.296], [8.938, 0.412, 21.278], [0.2, 8.058, 23.292], [1.735, 2.099, 18.008], [0.2, 4.249, 21.767], [7.165, 9.666, 19.66], [2.492, 0.181, 15.049], [9.289, 2.07, 18.203], [5.453, 8.382, 21.481], [3.972, 4.13, 16.057], [1.949, 5.662, 21.286], [0.298, 6.985, 18.891], [9.384, 5.261, 15.479], [7.198, 2.808, 23.294], [7.2, 9.498, 21.762], [8.947, 3.136, 21.478], [8.99, 5.983, 19.029], [8.95, 8.382, 21.478], [0.199, 9.498, 21.763], [7.195, 0.366, 23.236], [2.785, 8.126, 15.769], [7.283, 8.288, 17.362], [7.147, 6.989, 19.085], [8.946, 1.662, 22.864], [5.449, 3.136, 21.48], [2.096, 0.42, 19.181], [5.452, 5.664, 21.288], [3.884, 1.687, 19.261], [4.569, 1.427, 16.853], [0.266, 3.407, 17.724], [6.926, 1.553, 18.882], [3.702, 0.363, 23.234], [1.952, 3.133, 21.475], [0.201, 2.806, 23.287], [8.821, 0.304, 19.102], [5.448, 0.413, 21.276], [3.701, 8.057, 23.292], [7.434, 4.435, 19.629], [1.951, 8.383, 21.477], [7.31, 5.396, 15.22], [5.452, 6.912, 22.874], [3.687, 9.707, 19.714], [3.563, 3.216, 17.941], [5.448, 1.658, 22.864], [10.475, 3.537, 15.703], [3.624, 4.432, 19.639], [0.192, 0.365, 23.234], [5.378, 0.245, 19.17], [5.466, 9.407, 17.588], [1.974, 5.92, 19.22], [8.79, 9.59, 17.544], [8.787, 6.916, 17.063], [7.596, 3.652, 12.08], [7.197, 5.616, 23.252], [8.949, 6.913, 22.874], [3.697, 2.805, 23.294], [3.7, 4.249, 21.768], [1.947, 0.41, 21.282], [1.963, 4.681, 17.61], [3.7, 5.615, 23.243], [3.671, 6.91, 18.983], [3.452, 6.534, 11.52], [0.265, 8.305, 16.872], [1.963, 9.95, 12.477], [0.381, 6.408, 15.341], [7.119, 8.511, 15.331], [8.945, 4.542, 17.499], [0.51, 1.572, 14.199], [4.868, 5.888, 14.451], [2.526, 7.478, 13.377], [8.981, 8.399, 12.64], [7.232, 7.062, 13.314], [2.081, 9.84, 17.584], [5.535, 4.215, 18.001], [2.51, 5.766, 14.948], [5.616, 6.533, 17.017], [2.114, 9.084, 14.13], [4.877, 3.442, 12.255], [0.209, 7.012, 12.706], [5.591, 5.129, 15.842], [4.815, 9.567, 14.685]]}, "run_times": ["melt and quench of 2 cells with the learned potential PET-MAD, 64 runs (164 atoms): 2,000 to 4,723 s each on 4 vCPUs (AMD EPYC, Intel Xeon).", "r²SCAN relaxation, 128 runs (164 atoms): 108 to 701 s each on 16 vCPUs (AMD EPYC, Intel Xeon).", "HSE06 single point, 4 runs (164 atoms): 412 to 460 s each on 16 vCPUs (AMD EPYC)."]}